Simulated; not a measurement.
{"formula": "SrYGa", "space_group": "Cmcm", "property": "relaxed structure and formation energy", "method": {"name": "r²SCAN", "program": "dft", "known_error": "On alloys and other crystals with few anions or none in our tests, it missed measured formation enthalpies by 0.05 eV per atom and volumes by 1.5% on average. Its competing phases and elements may have used any of our builds. Put on one zero, their energies agreed within 0.13 meV per atom in nine of ten, but about one magnetic run in fifty ended in another state."}, "notes": ["A learned potential took the relaxation's first steps, and DFT finished it. No distortion of lower symmetry was looked for, except any that an order of spins or orbitals brings, so the crystal may be unstable against one.", "The hull is built from a list of measured and predicted phases of these elements, in the same method. Most of those were relaxed by a learned potential and then loosely by DFT, which in a few left the potential's cell as it was.", "In our tests the cohesive energies of 22 transition metals missed by 0.4 eV per atom on average, and a compound carries its elements' errors in proportion.", "The states at the Fermi level are averaged over about 0.1 eV.", "Our list of phases has no other structure of this formula, so none was compared."], "caution": "Some of these results are doubtful; see the notes after them.", "structure": {"cell": {"a": 4.312, "b": 23.229, "c": 4.101}, "sites": [["Sr", "4c", 0, 0.1808, 0.25], ["Y", "4c", 0, 0.4376, 0.25], ["Ga", "4c", 0, 0.0357, 0.25]], "relaxed_in": "r²SCAN", "before_relaxation": {"source": "a calculated one from the Alexandria database", "space_group": "Cmcm", "cell": {"a": 4.294, "b": 22.936, "c": 4.129}, "sites": [["Sr", "4c", 0, 0.1824, 0.25], ["Y", "4c", 0, 0.4354, 0.25], ["Ga", "4c", 0, 0.037, 0.25]]}}, "values": {"formation_energy_eV_per_atom": -0.426, "energy_above_hull_meV_per_atom": 83, "cohesive_energy_eV_per_atom": 3.34, "band_gap_eV": 0.0, "states_at_fermi_level_per_eV_per_atom": 0.62, "unenhanced_sommerfeld_coefficient_mJ_per_K2_per_mol_of_atoms": 1.47, "density_g_per_cm3": 3.98, "volume_Å3_per_atom": 34.23, "magnetic_order": "antiferromagnetic", "kind_of_order_is_decided_in_this_method": true, "net_moment_μB_per_formula_unit": 0.0, "dimensions_of_bonding": 3, "is_polar": false, "nearest_neighbours_Å": {"Ga–Ga": 2.64, "Y–Ga": 3.04, "Sr–Ga": 3.37}, "neighbours": {"Sr": "1 Ga at 3.37 Å, 4 Y at 4.05 Å and 8 Sr (2 at 4.10, 2 at 4.31 and 4 at 4.38 Å)", "Y": "6 Ga (4 at 3.04 and 2 at 3.14 Å), 2 Y at 3.55 Å and 4 Sr at 4.05 Å", "Ga": "2 Ga at 2.64 Å (102° apart), 6 Y (4 at 3.04 and 2 at 3.14 Å) and 1 Sr at 3.37 Å"}, "lowest_mixture_of_other_formulas": [{"formula": "YGa", "space_group": "Cmcm", "share_of_atoms": 0.667, "formation_energy_eV_per_atom": -0.764, "structure_is_from": "the Materials Project"}, {"formula": "Sr", "share_of_atoms": 0.333}], "energy_above_that_mixture_meV_per_atom": 83}, "notes_on_the_results": {"notes": ["The formation energy is relative to fcc Sr (ferromagnetic in r²SCAN, unlike the real metal; the moments lower that metal by about 8 meV per Sr atom), hcp Y (ferromagnetic in r²SCAN, unlike the real metal; the moments lower that metal by about 40 meV per Y atom) and α-Ga.", "Only some starts reach its moments, and DFT often gives such a metal moments that the real one lacks, so this one's may not be real."]}, "run_times": {"relaxation_and_ground_state": ["The learned potential PET-MAD, first guess at the structure, which DFT may not use (6 atoms): 11 s on 4 vCPUs (Intel Xeon).", "r²SCAN single point, 10 runs: from 5 s (6 atoms, 168 k-points, light settings) to 27 s (6 atoms, 168 k-points, spin-polarised, light settings) on 4 vCPUs (AMD EPYC), summing to 2.9 min.", "r²SCAN single point, 5 runs (spin-polarised): from 12 s (12 atoms, 100 k-points, light settings) to 36 s (6 atoms, 480 k-points) on 16 vCPUs, summing to 2.1 min.", "r²SCAN relaxation, 8 runs: from 10 s (6 atoms, 243 k-points, 4 steps) to 1.8 min (6 atoms, 480 k-points, spin-polarised, 4 steps) on 16 vCPUs, summing to 5.4 min.", "r²SCAN single point with band energies (12 atoms, 240 k-points, bands at 129 k-points, spin-polarised): 58 s on 16 vCPUs (AMD EPYC).", "Together these used 2.5 vCPU-hours."]}}